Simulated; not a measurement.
{"formula": "AlAm3O6", "space_group": "Cmc2_1", "property": "magnetic ground state among collinear orders", "method": {"name": "r²SCAN", "program": "dft", "known_error": "On compounds of Ce, Yb and the actinides in our tests, it told rightly whether a magnet has a net moment or is an antiferromagnet in 29 of 41, and gave moments to 30 of 43 that have no magnetic order."}, "notes": ["The moments are spins alone, and a site's is that within a sphere whose radius is about 0.4 of its atom's shortest bond.", "A label such as Am1 counts that element's sites, in the structure's order.", "The values with spin–orbit coupling rest on a further run, with no atom moved and the spins started along c. All the others leave it out.", "Nearly all the compounds of Am from which the hull is built are copies of like elements' compounds, so a missing competing phase is likelier than usual.", "A partly filled 5f shell has several states in r²SCAN, and a calculation can end in one that is up to 0.1 eV per atom above the lowest, with another gap and another ranking of the magnetic orders. In our tests against measurement, r²SCAN bound trivalent americium too weakly, by about 0.8 eV for each Am atom, and tetravalent by 0.4. So it can make americium divalent where it really isn't.", "The moments on americium are the spins alone, without the orbital moment. In trivalent americium, the usual kind, the orbital moment cancels the spin, so americium may really have no moment.", "r²SCAN puts the filled 5f levels of americium too high and the empty ones too low, so the real gap may be much wider than r²SCAN's, as it was by 1.5 to 2 eV in our tests of three dioxides.", "The ground state's two gaps alone don't show whether spin–orbit coupling has inverted the bands.", "With spin–orbit coupling a gap in r²SCAN is usually too narrow, unless the bands are inverted, so it needn't be nearer the real one than the gap without."], "caution": "Some of these results are doubtful; see the notes after them.", "structure": {"cell": {"a": 9.104, "b": 11.45, "c": 5.5}, "sites": [["Al", "4a", 0, 0.1928, 0], ["Am", "4a", 0, 0.3926, 0.4216], ["Am", "8b", 0.1915, 0.1061, 0.4585], ["O", "4a", 0, 0.0478, 0.1138], ["O", "4a", 0, 0.2125, 0.682], ["O", "8b", 0.1482, 0.2603, 0.1591], ["O", "8b", 0.1591, 0.4853, 0.6923]], "relaxed_in": "r²SCAN", "starting_structure": "a guess, made by putting other elements into another crystal's structure, with its cell estimated from like compounds, by learned potentials and a fit to DFT's volumes"}, "values": {"magnetic_order": "ferromagnetic", "kind_of_order_is_decided_in_this_method": true, "net_moment_μB_per_formula_unit": 18.0, "magnetisation_T": 1.46, "site_moments_μB": {"Am1": 5.41, "Am2": 5.34, "O2": -0.03, "O3": -0.03, "O4": -0.07}, "with_spin_orbit": {"sizes_of_spin_moments_μB": {"Am": 5.19}, "net_spin_moment_μB_per_formula_unit": 17.54}, "without_it_on_the_same_k_points": {"sizes_of_spin_moments_μB": {"Am": 5.36}, "net_spin_moment_μB_per_formula_unit": 18.0}, "list_of_orders": [{"order": "parallel spins", "energy_meV_per_magnetic_atom": 0}, {"order": "spins opposed in none of the Am2–Am2 pairs at 3.49 Å, none at 3.67 Å, half of the Am1–Am2 pairs at 3.72 Å, none at 3.79 Å, all of the Am2–Am2 pairs at 4.42 Å and none at 5.06 Å", "energy_meV_per_magnetic_atom": 9.0}, {"order": "spins opposed in none of the Am2–Am2 pairs at 3.49 Å, all at 3.67 Å, half of the Am1–Am2 pairs at 3.72 Å, none at 3.79 Å, none of the Am2–Am2 pairs at 4.42 Å and all at 5.06 Å", "energy_meV_per_magnetic_atom": 9.3}]}, "ground_state": {"method": "r²SCAN", "program": "dft", "energy_above_hull_meV_per_atom": 20}, "notes_on_the_results": {"notes": ["By their coarse meshes of k-points, the list's energies can be several meV off.", "The pairs that O bridges at over 140° are Am–O–Am at 5.06 Å (147°).", "This is the lowest state found from 11 collinear starts. The list's distances and energies, per Am, are from rougher runs with fewer k-points, on the structure relaxed from parallel spins. With the full k-points, and relaxed only where that promised a gain, the best other state lies 9.0 meV per Am higher. The list leaves out further states, from +12.9 up."]}}